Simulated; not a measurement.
{"formula": "MgCdTeSe", "space_group": "R3m", "property": "point defect", "of": {"defect": "Nd on Cd's site"}, "method": {"name": "r²SCAN+rVV10 supercell at one k-point, searched from several starting structures in PBEsol, corrected for its size, and set against HSE06's band edges, with the 4f electrons of Nd held in the core, as many as Nd³⁺ has", "program": "VASP 6.6.1, with our DFT code for the band edges and the permittivity, and pydefect 0.10.1 for the correction", "known_error": "This sort of defect wasn't checked systematically, but donors' levels deeper than 0.1 eV were 0.4 eV from measured ones on average, and anion vacancies' 0.6 eV; any level at which the 4f shell of Nd gains or loses an electron is missing, and so is any charge that needs one; formation energies were 0.5 eV off for Schottky and Frenkel pairs, nearly all in halides, and a like calculation of neutral oxygen vacancies was 0.8 eV off."}, "notes": ["Charges from +1 to −3 were calculated, in a supercell of 48 atoms whose images lie 11.7 Å apart. There, at one mean-value k-point, away from Γ, VASP relaxed 20 defect structures with PBEsol, and then, with r²SCAN+rVV10, the best at each charge that the defect held. A relaxation stops, often at its first step in the second functional, once it is predicted to gain under 4 meV more in the first or 8 meV in the second, and that gain is counted. One that runs out of steps may have up to 50 meV left. The size correction (after Kumagai and Oba) uses a static permittivity of 8.5.", "The remaining notes are on the crystal's structure and ground state.", "The gap in r²SCAN+rVV10 is typically 20 to 30% too narrow, by our tests.", "With spin–orbit coupling a gap in r²SCAN+rVV10 is usually too narrow, so it needn't be nearer the real one than the gap without."], "caution": "Some of these results are doubtful; see the notes after them.", "values": {"host_band_gap_eV": 1.83, "stable_charges": [1, -1], "further_charges_may_be_stable": true, "transition_levels": [{"charges": "+1/-1", "above_valence_band_eV": 1.72, "below_conduction_band_eV": 0.11}], "formation_energy_with_fermi_level_at_valence_band_top_eV": {"+1": 0.46, "-1": 3.89, "-2": 6.41}, "formation_energy_with_fermi_level_in_mid_gap_eV": 1.37, "growth_for_these_energies": {"favours_the_defect": "most", "chemical_potentials_from_elements_at_0_K_eV": {"Nd": -2.81, "Cd": 0.0}, "in_equilibrium_with": ["the phases into which the crystal would decompose, in its place", "elemental Cd", "solid CdTe from the Materials Project", "solid Nd₂Te₃ from the Materials Project"]}}, "structure": {"cell": {"a": 4.409, "c": 21.656}, "sites": [["Mg", "3a", 0, 0, 0], ["Cd", "3a", 0, 0, 0.4864], ["Te", "3a", 0, 0, 0.8709], ["Se", "3a", 0, 0, 0.364]], "relaxed_in": "r²SCAN+rVV10", "starting_structure": "a calculated one from the Alexandria database"}, "ground_state": {"method": "r²SCAN+rVV10", "program": "our DFT code", "energy_above_hull_meV_per_atom": 72, "magnetic_order": "none"}, "notes_on_the_results": {"notes": ["Aligned by the mean electrostatic potential, HSE06's valence-band top lies 0.24 eV below r²SCAN+rVV10's, and its conduction-band bottom 0.10 eV above r²SCAN+rVV10's, whose gap is 1.48 eV with the supercell's settings. These values leave out spin–orbit coupling, which narrows the ground state's gap by 0.26 eV. Unless it is said below, a deep level stays put while those edges move, so its depth changes by that edge's shift.", "The level (+1/−1) takes more than one electron at once, but there the charge 0 lies 0.08 eV higher by a hydrogen-like estimate, so near that a negative U isn't shown.", "At a charge of +1, it has 1 Se at 2.82 Å and 3 Te at 2.97 Å, where Cd had 1 Se at 2.65 Å and 3 Te at 2.78 Å. At a charge of −1, it has 1 Se at 2.84 Å, 3 Te at 3.00 to 3.08 Å and 1 Cd at 3.32 Å, where Cd had 1 Se at 2.65 Å and 3 Te at 2.78 Å, and lies 0.4 Å off the site, and 2 Cd atoms have moved 0.9 to 1.2 Å towards the defect's site.", "These energies put the crystal 72 meV per atom above its competing phases of other formulas, so it is taken as level with them, which narrows the chemical potentials' range or fixes them.", "At a charge of −3 at least one starting structure didn't settle, or rearranged the whole cell, and is left out. The 4f electrons of Nd are held in the core, so any band edge, level or trapping that they would bring is left out.", "With the Fermi level at the valence-band top, the formation energy is 8.55 eV at a charge of −3. By these runs that charge is never stable, and in a larger cell the defect may not keep it.", "No growth is in equilibrium with so unstable a crystal. Its own atoms' chemical potentials are on average 0.07 eV higher than those that are used, and one element's may be many times that, which would shift the formation energies, but not the levels.", "The level (+1/−1) lies so near the conduction-band bottom that the charge −1 may not be stable. This Nd has its usual valence at a charge of +1, so at −1 the last electrons may be trapped on the host's atoms beside it. Only the nearest neighbours are listed, so longer bonds may be left out."]}, "run_times": {"this_property": ["Our DFT code, r²SCAN single point, 2 runs (4 atoms): 7 s (108 k-points) and 10 s (338 k-points) on 4 vCPUs (AMD EPYC).", "Our DFT code, r²SCAN single point with band energies, 2 runs (4 atoms, 108 k-points): 6 s (bands at 3 k-points) and 11 s (bands at 68 k-points) on 4 vCPUs (AMD EPYC).", "Our DFT code, HSE06 single point (4 atoms, 108 k-points): 18 s on 16 vCPUs (AMD EPYC).", "Our DFT code, r²SCAN single point with band energies (4 atoms, 196 k-points, bands at 4 k-points): 11 s on 4 vCPUs (Intel Xeon Platinum 8124M).", "Our DFT code, r²SCAN DFPT Γ-point phonons, permittivity and Born charges with their ground state (4 atoms, 108 k-points, 256-point k-mesh for the density and further k-points of its own for the field's response): 78 s on 4 vCPUs (Intel Xeon 6975P-C).", "pydefect, finite-size charge corrections, 21 runs: 2 to 3 s each on 4 vCPUs, summing to 45 s.", "Its runs, timed or not, include those on the perfect crystal, and any on an element, but not those behind its hull of competing phases."]}}